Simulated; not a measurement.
{"formula": "SrZrO3", "space_group": "Pnma", "property": "point defect", "of": {"defect": "O vacancy", "site": ["O", "4c", 0.4814, 0.25, 0.5744]}, "method": {"name": "HSE06 supercell at one k-point, with the atoms relaxed from where r²SCAN left them after a search in PBEsol, and corrected for its size, with r²SCAN's changes of energy in a larger supercell of 200 atoms", "program": "VASP 6.6.1, with our DFT code for the band gap and the permittivities, and pydefect 0.10.1 for the correction", "known_error": "Seven anion vacancies' levels were 0.5 eV from measured ones on average; those tests had no larger supercell and no relaxation in the hybrid."}, "notes": ["An element's sites are numbered in the order in which the structure lists them.", "The remaining notes are on the crystal's structure and ground state.", "The gap in r²SCAN is typically 20 to 30% too narrow, by our tests."], "caution": "Some of these results are doubtful; see the notes after them.", "values": {"host_band_gap_eV": 5.31, "stable_charges": [2, 1, 0], "further_charges_may_be_stable": true, "transition_levels": [{"charges": "+2/+1", "above_valence_band_eV": 3.6, "below_conduction_band_eV": 1.71}, {"charges": "+1/0", "above_valence_band_eV": 4.5, "below_conduction_band_eV": 0.81}], "capture_of_a_carrier": {"charge_before": 1, "captures": "hole", "zero_phonon_line_eV": 3.6, "relaxation_energy_eV": 1.02, "mean_phonon_energy_meV": 56, "huang_rhys_factor": 18.4, "classical_barrier_to_nonradiative_capture_eV": 1.63, "emission_peak_if_radiative_eV": 2.58, "emission_width_at_300_K_eV": 0.63}}, "structure": {"cell": {"a": 5.839, "b": 8.209, "c": 5.794}, "sites": [["Sr", "4c", 0.0303, 0.25, 0.4933], ["Zr", "4a", 0, 0, 0], ["O", "4c", 0.4814, 0.25, 0.5744], ["O", "8d", 0.2147, 0.5393, 0.7145]], "relaxed_in": "r²SCAN", "starting_structure": "a measured one from the Crystallography Open Database"}, "ground_state": {"method": "r²SCAN", "program": "our DFT code", "energy_above_hull_meV_per_atom": 0, "magnetic_order": "none"}, "notes_on_the_results": {"notes": ["Charges from +2 to 0 were calculated, in a supercell of 80 atoms whose images lie 11.6 Å apart. There, at one mean-value k-point, away from Γ, VASP relaxed ten defect structures with PBEsol, and then, with r²SCAN, the best at each charge that the defect held. A relaxation stops, often at its first step in the second functional, once it is predicted to gain under 4 meV more in the first or 8 meV in the second, and that gain is counted. One that runs out of steps may have up to 50 meV left. The size correction (after Kumagai and Oba) uses a static permittivity of 33 to 38 by axis. Each of two sites of O had its own search through the charges. The numbers here are for the site O1, on which the defect costs least in r²SCAN, to within 0.1 eV, in mid-gap.", "VASP then relaxed the perfect cell and three of the defect's structures in HSE06, on the same lattice. The perfect cell's atoms moved by up to 0.01 Å, which gained 0.02 eV, and the defect's structures were given the same moves beforehand. The valence-band top is the perfect cell's highest level, moved by r²SCAN's step from its k-point to the true top, and the gap of 5.3 eV is HSE06's by our DFT code.", "With r²SCAN, VASP also relaxed the states that are stable or nearly so in a larger supercell, of 200 atoms whose images lie 15.4 Å apart, and corrected them likewise. That changed their energies by −0.10 eV at +2, −0.01 eV at +1 and +0.06 eV at 0. HSE06 wasn't run in that cell, and its energies at those charges are given the same changes.", "As the Fermi level rises through the gap, the defect's charge goes from +2 to +1, then 0. (+2/+1) lies 3.60 eV above the valence-band top and 1.71 eV below the conduction-band bottom. (+1/0) lies 4.50 eV above the valence-band top and 0.81 eV below the conduction-band bottom. No negative state was found to be stable in the gap.", "Counting from the valence-band top, the study from r²SCAN's energies, in the same gap, has (+2/+1) at 3.60 eV; (+1/0) at 4.55 eV.", "At a charge of +2, its 2 nearest Zr (at first 2.10 Å away) move about 0.2 Å outwards, and its nearest Sr (at first 2.53 Å away) moves about 0.15 Å outwards. At a charge of +1, with one unpaired electron and 54% of the atoms' spin on two Zr and one Sr, its 2 nearest Zr (at first 2.10 Å away) move about 0.1 Å outwards, and its nearest Sr (at first 2.53 Å away) moves about 0.05 Å outwards. At a charge of 0, its 2 nearest Zr (at first 2.10 Å away) move by under 0.05 Å on average, and its nearest Sr (at first 2.53 Å away) moves by under 0.05 Å on average.", "The defect's own relaxation in HSE06 gained 0.01 eV at +2, 0.02 eV at +1 and 0.01 eV at 0.", "At a charge of +1 the defect can capture a hole from the valence-band top, which frees 3.60 eV. The atoms then move, by 2.4 amu^½ Å in mass-weighted distance, and give 1.02 eV to phonons, so the emission peaks at 2.58 eV. Of that relaxation, 0.34 eV is the correction for the cell's size, mostly for the ions' polarisation beyond it. The motion and its forces are only those within the cell. By the forces that set off that motion, the phonons' mean energy is 56 meV, and so the Huang–Rhys factor is 18. That makes the band 0.56 eV wide at half its height in the cold, and 0.63 eV at 300 K. The two states' parabolas cross 1.6 eV up, which is the classical barrier to capture without light. Any error in HSE06's gap passes into these energies. Stiff modes rule the phonons' mean energy, so the Huang–Rhys factor is a lower bound. In our one test, HSE06 put the emission of C in GaN 0.6 eV too low.", "No run was made at a negative charge, since the search stops where PBEsol shows no level of the defect's own for more electrons, so such a state isn't ruled out.", "The levels on the other site are only for information, and are from r²SCAN's energies in the first supercell, counted from HSE06's valence-band top. On O2 it costs 0.02 eV more in mid-gap, and has (+2/+1) at 3.54 eV; (+1/0) at 4.50 eV.", "HSE06 often makes so wide a gap too narrow, by a few tenths of an eV or, in the widest, by over 2 eV, so levels may lie further from one edge or both than is given, and one just inside the true gap may be missed."]}, "run_times": {"this_property": ["Our DFT code, r²SCAN single point (20 atoms, 36 k-points): 6 s on 4 vCPUs (Intel Xeon 6975P-C).", "Our DFT code, HSE06 single point with band energies (20 atoms, 24 k-points, bands at 7 k-points): 3.4 min on 16 vCPUs (Intel Xeon).", "Our DFT code, r²SCAN single point with band energies (20 atoms, 64 k-points, bands at 4 k-points): 8 s on 4 vCPUs (AMD EPYC 9R45).", "Our DFT code, r²SCAN DFPT Γ-point phonons, permittivity and Born charges with their ground state (20 atoms, 36 k-points, further k-points of its own for the field's response): 36 s on 16 vCPUs (Intel Xeon).", "pydefect, finite-size charge corrections, 16 runs: 2 to 3 s each on 4 vCPUs, summing to 39 s.", "Its runs, timed or not, include those on the perfect crystal, and the semilocal search for the defect's structures."]}}